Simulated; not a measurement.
{"formula": "InAlP2S8", "space_group": "P222", "property": "piezoelectric response", "method": {"name": "r²SCAN+rVV10, from the Berry phases and stresses of strained cells, the Born charges and the vibrations at Γ, at 0 K, with the response to a field in r²SCAN", "program": "dft", "known_error": "In our tests of r²SCAN on three crystals like wurtzite, d₃₃ was 2 to 20% from the measured one, and a soft crystal's coefficients, or those whose electrons' and atoms' parts largely cancel, can be much further off."}, "notes": ["The coefficients are the independent ones of one domain, in Voigt's notation, with x along a and y in the plane of a and b. e is for a held strain, and d for a free crystal. Both change sign in the inverted crystal.", "The remaining notes are on the crystal's structure and ground state.", "The gap in r²SCAN+rVV10 is typically 20 to 30% too narrow, by our tests."], "values": {"largest_longitudinal_e_C_per_m2": null, "largest_longitudinal_d_pC_per_N": null, "largest_shear_d_pC_per_N": null, "size_of_hydrostatic_d_pC_per_N": null, "largest_longitudinal_g_mV_m_per_N": null, "largest_thickness_coupling_k2_percent": null, "largest_shear_thickness_coupling_k2_percent": null, "largest_clamped_film_e31f_C_per_m2": null, "largest_harvesting_figure_GPa": null, "e_C_per_m2": null, "d_pC_per_N": null}, "structure": {"cell": {"a": 5.658, "b": 6.095, "c": 9.413}, "sites": [["In", "1a", 0, 0, 0], ["Al", "1g", 0, 0.5, 0.5], ["P", "1c", 0, 0.5, 0], ["P", "1h", 0.5, 0.5, 0.5], ["S", "4u", 0.2125, 0.2977, 0.122], ["S", "4u", 0.276, 0.3012, 0.6146]], "relaxed_in": "r²SCAN+rVV10", "starting_structure": "a calculated one, made by putting other elements into a structure from the Materials Project or the Crystallography Open Database and relaxing it with the learned potential PET-OMat"}, "ground_state": {"method": "r²SCAN+rVV10", "program": "dft", "energy_above_hull_meV_per_atom": 67, "magnetic_order": "none"}, "notes_on_the_results": {"notes": ["No reliable coefficients were found. With the atoms free, the lowest eigenvalue of the elastic constants, which counts a shear's constant twice, is −1.8 GPa, so in this method the structure is mechanically unstable. The lowest eigenvalue belongs to the strain ε₆, with x along a and y in the plane of a and b. What the strained cells gave in r²SCAN+rVV10 follows. Those numbers are for a cell that is held in this shape, and don't count as results. Elastic constants, with the atoms free and no field: C₁₁ = 64.1, C₁₂ = −0.2, C₁₃ = 7.7, C₂₂ = 63.6, C₂₃ = 5.1, C₃₃ = 10.1, C₄₄ = 1.3, C₅₅ = 6.3 and C₆₆ = −0.9 GPa. Piezoelectric stress coefficients, with x along a and y in the plane of a and b: e₁₄ = 0.06, e₂₅ = 0.01 and e₃₆ = 0.00 C/m²."]}, "run_times": {"this_property": ["r²SCAN+rVV10 finite-difference Γ-point phonons with their ground state (12 atoms, 48 k-points): 58 s on 16 vCPUs (AMD EPYC).", "r²SCAN DFPT permittivity and Born charges with their ground state (12 atoms, 48 k-points, further k-points of its own for the field's response): 12 s on 16 vCPUs (AMD EPYC).", "r²SCAN+rVV10 single point with Berry-phase polarisation, 7 runs (12 atoms, 60 k-points): 16 to 21 s each on 4 vCPUs (AMD EPYC), summing to 2.1 min.", "Together these used 27 vCPU-minutes."]}}